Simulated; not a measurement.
{"series": "exchange with a surface group, as the crystal changes (reaction: AsH₂C(CH₃)₃(g) + Cl* → AsHC(CH₃)₃* + HCl(g); face: (111)A-2×2; cover of the other sites: none; other atom's group: H)", "what_changes": "the crystal", "about": "These values are gathered from the members' own records, and the series may have further members that aren't given here. A pair of members is compared in the methods that have both. The methods disagree on it if two put it in opposite orders, each by more than any stated margin, and it's otherwise too close to tell if one is within that margin. Signs are counted likewise. A percentage is null where the mean size is within the margin. Agreement between methods doesn't show that they're right.", "quantities": [{"quantity": "the largest rise on the whole way from the reactants to the products, any desorption included, in eV", "methods_and_checks": ["Plane-wave PAW DFT on slabs in the DFT code, with no zero-point terms. A learned potential proposed the structures, r²SCAN+rVV10 converged them, and any other method is a single point on those. This sort of step hasn't been checked against measurements. Where 17 of our saddles' energies from the gas were set against experiments, mostly for small molecules on silicon and metals, r²SCAN+rVV10 was off by 0.38 eV on average (70% of their mean size), and too low in 16. On the same structures the error was 0.30 eV (55%) in rev-vdW-DF2, 0.28 eV (51%) in RPBE. RPBE has no dispersion term, so can put a state that dispersion binds, as it does a large adsorbed molecule, far too high. The methods' agreement is therefore also counted without it."], "members": [{"member": "GaAs, at a surface Ga atom", "note": "No saddle was found.", "r²SCAN+rVV10": 1.63, "HSE06-D3(BJ)": 1.67, "rev-vdW-DF2": 1.39, "RPBE": 1.03, "ωB97M-V": 1.63}, {"member": "InP, at a surface In atom", "note": "Its own record lists a doubt. It counts from the gas bound at another site.", "r²SCAN+rVV10": 1.75, "HSE06-D3(BJ)": 1.76, "rev-vdW-DF2": 1.53, "RPBE": 1.35, "ωB97M-V": 1.88}], "agreement": {"margin": 0.03, "all methods but RPBE": {"on_each_member's_sign": {"agree": 2, "disagree": 0}, "on_each_pair's_order": {"agree": 1, "disagree": 0}}, "all methods": {"on_each_member's_sign": {"agree": 2, "disagree": 0}, "on_each_pair's_order": {"agree": 1, "disagree": 0}}, "HSE06-D3(BJ) against r²SCAN+rVV10": {"on_each_member's_sign": {"agree": 2, "disagree": 0}, "on_each_pair's_order": {"agree": 1, "disagree": 0}, "mean_difference": 0.025, "mean_absolute_difference_as_percent_of_the_mean_size": 1.5, "mean_absolute_difference_in_changes_between_members_as_percent_of_their_mean_size": 25.0}, "rev-vdW-DF2 against r²SCAN+rVV10": {"on_each_member's_sign": {"agree": 2, "disagree": 0}, "on_each_pair's_order": {"agree": 1, "disagree": 0}, "mean_difference": -0.23, "mean_absolute_difference_as_percent_of_the_mean_size": 13.6, "mean_absolute_difference_in_changes_between_members_as_percent_of_their_mean_size": 16.7}, "ωB97M-V against r²SCAN+rVV10": {"on_each_member's_sign": {"agree": 2, "disagree": 0}, "on_each_pair's_order": {"agree": 1, "disagree": 0}, "mean_difference": 0.065, "mean_absolute_difference_as_percent_of_the_mean_size": 3.8, "mean_absolute_difference_in_changes_between_members_as_percent_of_their_mean_size": 108.3}, "RPBE against r²SCAN+rVV10": {"on_each_member's_sign": {"agree": 2, "disagree": 0}, "on_each_pair's_order": {"agree": 1, "disagree": 0}, "mean_difference": -0.5, "mean_absolute_difference_as_percent_of_the_mean_size": 29.6, "mean_absolute_difference_in_changes_between_members_as_percent_of_their_mean_size": 166.7}}}, {"quantity": "the adsorption energy, in eV", "methods_and_checks": ["Plane-wave PAW DFT on slabs in the DFT code, with no zero-point terms. A learned potential proposed the structures, r²SCAN+rVV10 converged them, and any other method is a single point on those. This sort of step hasn't been checked against measurements. Where 17 of our saddles' energies from the gas were set against experiments, mostly for small molecules on silicon and metals, r²SCAN+rVV10 was off by 0.38 eV on average (70% of their mean size), and too low in 16. On the same structures the error was 0.30 eV (55%) in rev-vdW-DF2, 0.28 eV (51%) in RPBE. RPBE has no dispersion term, so can put a state that dispersion binds, as it does a large adsorbed molecule, far too high. The methods' agreement is therefore also counted without it."], "members": [{"member": "GaAs, at a surface Ga atom", "r²SCAN+rVV10": -1.11, "HSE06-D3(BJ)": -1.32, "rev-vdW-DF2": -0.92, "RPBE": -0.17, "ωB97M-V": -1.13}, {"member": "InP, at a surface In atom", "note": "Its own record lists a doubt.", "r²SCAN+rVV10": -1.06, "HSE06-D3(BJ)": -1.24, "rev-vdW-DF2": -0.9, "RPBE": -0.17, "ωB97M-V": -1.1}], "agreement": {"margin": 0.03, "all methods but RPBE": {"on_each_member's_sign": {"agree": 2, "disagree": 0}, "on_each_pair's_order": {"agree": 0, "disagree": 0, "too_close_to_tell": 1}}, "all methods": {"on_each_member's_sign": {"agree": 2, "disagree": 0}, "on_each_pair's_order": {"agree": 0, "disagree": 0, "too_close_to_tell": 1}}, "HSE06-D3(BJ) against r²SCAN+rVV10": {"on_each_member's_sign": {"agree": 2, "disagree": 0}, "on_each_pair's_order": {"agree": 1, "disagree": 0}, "mean_difference": -0.195, "mean_absolute_difference_as_percent_of_the_mean_size": 18.0, "mean_absolute_difference_in_changes_between_members_as_percent_of_their_mean_size": 60.0}, "rev-vdW-DF2 against r²SCAN+rVV10": {"on_each_member's_sign": {"agree": 2, "disagree": 0}, "on_each_pair's_order": {"agree": 0, "disagree": 0, "too_close_to_tell": 1}, "mean_difference": 0.175, "mean_absolute_difference_as_percent_of_the_mean_size": 16.1, "mean_absolute_difference_in_changes_between_members_as_percent_of_their_mean_size": 60.0}, "ωB97M-V against r²SCAN+rVV10": {"on_each_member's_sign": {"agree": 2, "disagree": 0}, "on_each_pair's_order": {"agree": 0, "disagree": 0, "too_close_to_tell": 1}, "mean_difference": -0.03, "mean_absolute_difference_as_percent_of_the_mean_size": 2.8, "mean_absolute_difference_in_changes_between_members_as_percent_of_their_mean_size": 40.0}, "RPBE against r²SCAN+rVV10": {"on_each_member's_sign": {"agree": 2, "disagree": 0}, "on_each_pair's_order": {"agree": 0, "disagree": 0, "too_close_to_tell": 1}, "mean_difference": 0.915, "mean_absolute_difference_as_percent_of_the_mean_size": 84.3, "mean_absolute_difference_in_changes_between_members_as_percent_of_their_mean_size": 100.0}}}, {"quantity": "the reaction energy, in eV", "methods_and_checks": ["Plane-wave PAW DFT on slabs in the DFT code, with no zero-point terms. A learned potential proposed the structures, r²SCAN+rVV10 converged them, and any other method is a single point on those. This sort of step hasn't been checked against measurements. Where 17 of our saddles' energies from the gas were set against experiments, mostly for small molecules on silicon and metals, r²SCAN+rVV10 was off by 0.38 eV on average (70% of their mean size), and too low in 16. On the same structures the error was 0.30 eV (55%) in rev-vdW-DF2, 0.28 eV (51%) in RPBE. RPBE has no dispersion term, so can put a state that dispersion binds, as it does a large adsorbed molecule, far too high. The methods' agreement is therefore also counted without it."], "members": [{"member": "GaAs, at a surface Ga atom", "r²SCAN+rVV10": 0.52, "HSE06-D3(BJ)": 0.35, "rev-vdW-DF2": 0.47, "RPBE": 0.85, "ωB97M-V": 0.5}, {"member": "InP, at a surface In atom", "note": "Its own record lists a doubt.", "r²SCAN+rVV10": 0.48, "HSE06-D3(BJ)": 0.32, "rev-vdW-DF2": 0.43, "RPBE": 0.8, "ωB97M-V": 0.44}], "agreement": {"margin": 0.03, "all methods but RPBE": {"on_each_member's_sign": {"agree": 2, "disagree": 0}, "on_each_pair's_order": {"agree": 0, "disagree": 0, "too_close_to_tell": 1}}, "all methods": {"on_each_member's_sign": {"agree": 2, "disagree": 0}, "on_each_pair's_order": {"agree": 0, "disagree": 0, "too_close_to_tell": 1}}, "HSE06-D3(BJ) against r²SCAN+rVV10": {"on_each_member's_sign": {"agree": 2, "disagree": 0}, "on_each_pair's_order": {"agree": 0, "disagree": 0, "too_close_to_tell": 1}, "mean_difference": -0.165, "mean_absolute_difference_as_percent_of_the_mean_size": 33.0, "mean_absolute_difference_in_changes_between_members_as_percent_of_their_mean_size": 25.0}, "rev-vdW-DF2 against r²SCAN+rVV10": {"on_each_member's_sign": {"agree": 2, "disagree": 0}, "on_each_pair's_order": {"agree": 1, "disagree": 0}, "mean_difference": -0.05, "mean_absolute_difference_as_percent_of_the_mean_size": 10.0, "mean_absolute_difference_in_changes_between_members_as_percent_of_their_mean_size": 0.0}, "ωB97M-V against r²SCAN+rVV10": {"on_each_member's_sign": {"agree": 2, "disagree": 0}, "on_each_pair's_order": {"agree": 1, "disagree": 0}, "mean_difference": -0.03, "mean_absolute_difference_as_percent_of_the_mean_size": 6.0, "mean_absolute_difference_in_changes_between_members_as_percent_of_their_mean_size": 50.0}, "RPBE against r²SCAN+rVV10": {"on_each_member's_sign": {"agree": 2, "disagree": 0}, "on_each_pair's_order": {"agree": 1, "disagree": 0}, "mean_difference": 0.325, "mean_absolute_difference_as_percent_of_the_mean_size": 65.0, "mean_absolute_difference_in_changes_between_members_as_percent_of_their_mean_size": 25.0}}}]}